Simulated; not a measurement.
{"formula": "C15H14O3", "space_group": "Pc", "property": "electric field gradients and quadrupole couplings", "method": {"name": "r²SCAN+rVV10", "program": "dft", "known_error": "In our tests on 74 crystals, 83 quadrupole couplings of various elements lay typically 10% from the measured ones, and within 25% four times in five, though small ones can be far off."}, "notes": ["The gradients are for atoms at rest. Vzz is the tensor's principal value of largest size. A coupling is the size of eQVzz/h, for the isotope's tabulated quadrupole moment Q (Stone, IAEA, INDC(NDS)-0833, 2021). A site's number counts its element's sites in the structure's order.", "Our tests had no ²H. Where water or a CH₃, NH₃ or NH₄ group turns, a measured coupling is an average, and can be far smaller.", "The remaining notes are on the crystal's structure and ground state.", "In a crystal of molecules, the gap in r²SCAN+rVV10 was typically 35 to 45% narrower than by G₀W₀ in our tests."], "structure": {"cell": {"a": 13.013, "b": 6.676, "c": 6.493, "beta": 96.75}, "sites": [["C", "2a", 0, 0.168, 0], ["C", "2a", 0.0524, 0.3105, 0.6905], ["C", "2a", 0.08, 0.2371, 0.8914], ["C", "2a", 0.1891, 0.2373, 0.9855], ["C", "2a", 0.2095, 0.287, 0.1984], ["C", "2a", 0.2658, 0.1975, 0.8607], ["C", "2a", 0.3009, 0.3096, 0.3231], ["C", "2a", 0.3739, 0.2036, 0.9019], ["C", "2a", 0.4076, 0.2856, 0.2902], ["C", "2a", 0.4376, 0.2424, 0.0829], ["C", "2a", 0.5875, 0.2056, 0.9055], ["C", "2a", 0.7399, 0.3145, 0.4332], ["C", "2a", 0.8726, 0.2416, 0.7085], ["C", "2a", 0.8984, 0.1678, 0.9096], ["C", "2a", 0.9505, 0.3158, 0.5989], ["H", "2a", 0.0175, 0.1077, 0.1553], ["H", "2a", 0.1121, 0.3692, 0.6041], ["H", "2a", 0.141, 0.3166, 0.2743], ["H", "2a", 0.2384, 0.1541, 0.7026], ["H", "2a", 0.295, 0.3557, 0.4817], ["H", "2a", 0.4134, 0.1743, 0.7668], ["H", "2a", 0.5637, 0.3193, 0.789], ["H", "2a", 0.5687, 0.0559, 0.8441], ["H", "2a", 0.6559, 0.304, 0.4094], ["H", "2a", 0.67, 0.216, 0.9536], ["H", "2a", 0.7642, 0.4709, 0.4258], ["H", "2a", 0.7737, 0.2283, 0.3143], ["H", "2a", 0.8374, 0.1082, 0.9921], ["H", "2a", 0.9331, 0.3761, 0.4439], ["O", "2a", 0.4765, 0.3039, 0.4389], ["O", "2a", 0.5402, 0.2397, 0.0907], ["O", "2a", 0.7711, 0.2326, 0.6342]], "relaxed_in": "r²SCAN+rVV10", "starting_structure": "a measured one from the Crystallography Open Database"}, "values": {"sites": {"C1": {"Vzz_1e21_V_per_m2": 2.96, "asymmetry": 0.08}, "C2": {"Vzz_1e21_V_per_m2": 2.77, "asymmetry": 0.12}, "C3": {"Vzz_1e21_V_per_m2": 2.02, "asymmetry": 0.48}, "C4": {"Vzz_1e21_V_per_m2": 2.26, "asymmetry": 0.33}, "C5": {"Vzz_1e21_V_per_m2": 3.32, "asymmetry": 0.17}, "C6": {"Vzz_1e21_V_per_m2": 3.16, "asymmetry": 0.11}, "C7": {"Vzz_1e21_V_per_m2": 2.73, "asymmetry": 0.26}, "C8": {"Vzz_1e21_V_per_m2": 2.4, "asymmetry": 0.27}, "C9": {"Vzz_1e21_V_per_m2": 3.51, "asymmetry": 0.26}, "C10": {"Vzz_1e21_V_per_m2": -3.46, "asymmetry": 0.23}, "C11": {"Vzz_1e21_V_per_m2": 5.02, "asymmetry": 0.05}, "C12": {"Vzz_1e21_V_per_m2": 4.79, "asymmetry": 0.27}, "C13": {"Vzz_1e21_V_per_m2": -3.51, "asymmetry": 0.06}, "C14": {"Vzz_1e21_V_per_m2": 2.1, "asymmetry": 0.33}, "C15": {"Vzz_1e21_V_per_m2": 2.02, "asymmetry": 0.21}, "H1": {"Vzz_1e21_V_per_m2": 2.83, "asymmetry": 0.06, "isotope": "2H", "quadrupole_coupling_size_MHz": 0.196, "highest_NQR_line_MHz": 0.15}, "H2": {"Vzz_1e21_V_per_m2": 2.9, "asymmetry": 0.06, "isotope": "2H", "quadrupole_coupling_size_MHz": 0.2, "highest_NQR_line_MHz": 0.153}, "H3": {"Vzz_1e21_V_per_m2": 2.8, "asymmetry": 0.08, "isotope": "2H", "quadrupole_coupling_size_MHz": 0.194, "highest_NQR_line_MHz": 0.149}, "H4": {"Vzz_1e21_V_per_m2": 2.8, "asymmetry": 0.07, "isotope": "2H", "quadrupole_coupling_size_MHz": 0.194, "highest_NQR_line_MHz": 0.149}, "H5": {"Vzz_1e21_V_per_m2": 2.81, "asymmetry": 0.06, "isotope": "2H", "quadrupole_coupling_size_MHz": 0.194, "highest_NQR_line_MHz": 0.149}, "H6": {"Vzz_1e21_V_per_m2": 2.72, "asymmetry": 0.12, "isotope": "2H", "quadrupole_coupling_size_MHz": 0.188, "highest_NQR_line_MHz": 0.147}, "H7": {"Vzz_1e21_V_per_m2": 2.65, "asymmetry": 0.09, "isotope": "2H", "quadrupole_coupling_size_MHz": 0.183, "highest_NQR_line_MHz": 0.141}, "H8": {"Vzz_1e21_V_per_m2": 2.64, "asymmetry": 0.08, "isotope": "2H", "quadrupole_coupling_size_MHz": 0.183, "highest_NQR_line_MHz": 0.141}, "H9": {"Vzz_1e21_V_per_m2": 2.57, "asymmetry": 0.09, "isotope": "2H", "quadrupole_coupling_size_MHz": 0.178, "highest_NQR_line_MHz": 0.137}, "H10": {"Vzz_1e21_V_per_m2": 2.87, "asymmetry": 0.08, "isotope": "2H", "quadrupole_coupling_size_MHz": 0.198, "highest_NQR_line_MHz": 0.153}, "H11": {"Vzz_1e21_V_per_m2": 2.7, "asymmetry": 0.08, "isotope": "2H", "quadrupole_coupling_size_MHz": 0.187, "highest_NQR_line_MHz": 0.144}, "H12": {"Vzz_1e21_V_per_m2": 2.7, "asymmetry": 0.09, "isotope": "2H", "quadrupole_coupling_size_MHz": 0.186, "highest_NQR_line_MHz": 0.144}, "H13": {"Vzz_1e21_V_per_m2": 2.88, "asymmetry": 0.07, "isotope": "2H", "quadrupole_coupling_size_MHz": 0.199, "highest_NQR_line_MHz": 0.153}, "H14": {"Vzz_1e21_V_per_m2": 2.89, "asymmetry": 0.09, "isotope": "2H", "quadrupole_coupling_size_MHz": 0.199, "highest_NQR_line_MHz": 0.154}, "O1": {"Vzz_1e21_V_per_m2": -16.9, "asymmetry": 0.07, "Vzz_axis": "at 89° to its shortest bond (to C)", "isotope": "17O", "quadrupole_coupling_size_MHz": 10.4, "highest_NQR_line_MHz": 3.13}, "O2": {"Vzz_1e21_V_per_m2": 16.4, "asymmetry": 0.34, "Vzz_axis": "at 29° to its shortest bond (to C)", "isotope": "17O", "quadrupole_coupling_size_MHz": 10.1, "highest_NQR_line_MHz": 2.97}, "O3": {"Vzz_1e21_V_per_m2": 17.1, "asymmetry": 0.66, "Vzz_axis": "at 30° to its shortest bond (to C)", "isotope": "17O", "quadrupole_coupling_size_MHz": 10.6, "highest_NQR_line_MHz": 2.97}}}, "ground_state": {"method": "r²SCAN+rVV10", "program": "dft", "energy_above_hull_meV_per_atom": 237, "magnetic_order": "none"}, "notes_on_the_results": {"notes": ["By Löwdin's projections, O1's p orbital along the axis of Vzz holds 1.85 electrons, and the two across it 1.46 each on average; O2's p orbital along the axis of Vzz holds 1.26 electrons, and the two across it 1.70 each on average; O3's p orbital along the axis of Vzz holds 1.25 electrons, and the two across it 1.73 each on average. These counts move charge from anions to cations, so they compare only between sites with like neighbours, and to about 0.03 electron. In our tests such counts followed large changes of a gradient, but not always those of about 10%.", "The remaining notes are on the crystal's structure and ground state.", "Its volume ends 7% smaller than in the measured structure from which it began. The calculation leaves out thermal and zero-point expansion."]}, "run_times": {"this_property": ["r²SCAN+rVV10 single point with electric field gradients (64 atoms, 72 k-points): 44 s on 16 vCPUs (Intel Xeon).", "r²SCAN+rVV10 single point (64 atoms, 72 k-points): 32 s on 16 vCPUs (AMD EPYC).", "Together these used 20 vCPU-minutes."]}}